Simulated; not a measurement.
{"title": "Selective deposition: Ru(tmm)(CO)₃ [tricarbonyl(trimethylenemethane)ruthenium] on a layer of the inhibitor BuCHCH₂ [1-hexene] on bare Ru(0001)", "layer": {"each_molecule_binds_by": "BuCHCH₂ → C₆H₁₁* + ½ H₂", "molecules_in_the_full_cell": 7, "molecules_per_nm2": 4.4, "note": "The layer is taken as given here, whether or not it would form and last at a process's temperature."}, "notation": "A star marks what is bound to the surface, and an inhibitor's group is written as its formula in square brackets.", "series": [{"series": "Selective deposition: Ru(tmm)(CO)₃ [tricarbonyl(trimethylenemethane)ruthenium] on a layer of BuCHCH₂ [1-hexene] on each surface", "what_changes": "the surface"}, {"series": "Selective deposition: each precursor on a layer of BuCHCH₂ [1-hexene] on bare Ru(0001)", "what_changes": "the precursor"}, {"series": "Selective deposition: Ru(tmm)(CO)₃ [tricarbonyl(trimethylenemethane)ruthenium] on a layer of each inhibitor on bare Ru(0001)", "what_changes": "the inhibitor"}], "method": {"slab": "The slab was cut from the bulk crystal, with 4 atomic layers. The lowest 2 are held at the bulk's places. Its pattern was then repeated in a wider cell. Learned potentials proposed the layer's packing. For this record DFT relaxed all but the 50 held atoms of the slab's 219 (Ru₁₀₀C₄₂H₇₇), in a periodic cell of 13.49 by 13.49 Å at 120° (1.57 nm²) that is 30 Å high. Those atoms and that height are the full layer's.", "dft": "Plane-wave PAW DFT, with a cutoff of 540 eV (around which the plane waves fade out), a 2×2 mesh of k-points shifted from Γ by 0.5 and 0.5 of a step, Gaussian smearing of 0.2 eV and a dipole correction. Each gas is one molecule in a box, at the same cutoff. Structures were converged on r²SCAN+rVV10's own forces, to 0.05 eV/Å, or at worst 0.1, unless a doubt says otherwise, by our optimiser, in which a learned potential only chooses the next point. Each energy is then a single point with a search for lower electronic states, magnetic ones included. The values in optB88-vdW and rev-vdW-DF2 are such single points on r²SCAN+rVV10's structures, and not those methods' own minima or saddles.", "search": "The structures were proposed by the potential PET-MAD (PET-MAD-S 1.6, learned from r²SCAN without spin), with D3(BJ) added. For binding, the whole precursor was dropped on the layer from up to 24 starts, and the lowest were briefly annealed with the layer. A reaction's own start counts as bound too, unless the potential's way in to it has a hump that would hinder it. A lower start behind such a hump is noted, or listed as a reaction if it binds by over 1.8 eV. Each search's energies count from the lowest, in DFT, of a few forms of the layer alone, among them any lower one that it had itself made. These reactions were searched, unless a note says otherwise: up to three sorts with the face itself, at the roomiest places that the layer leaves, and the likeliest of a few sorts of attack on the inhibitor. For each, the precursor was lowered into the layer from up to 24 starts, held with its bonds half made, and annealed. The lowest structures were climbed to saddles, or scanned along those bonds. Where the top was low, the precursor was also drawn back out by stages, to look for a higher point on its way in. DFT then converged the best path's top and its products, but didn't follow the path between them. A saddle has a negative curvature in DFT along the reacting bonds, and may have soft unstable motions besides. Where none was reached, the top is a structure that springs held, without the springs' energy, which can lie above or below the true saddle. Where the way in has a top too, the values are for the one whose free energy at 500 K is estimated to be higher, and each rate takes whichever is higher by its own method and temperature. A second learned potential also annealed some of the best structures, and its structure is used where DFT found that clearly lower. A lower pose or path, or another reaction altogether, may exist.", "warnings": "The optimiser's points go through the program's interface for dynamics, which can warn of a trajectory's energy whenever the search jumps to an unrelated structure. A real change of electronic state at a given structure shows against its single point, and is then listed as a doubt.", "states": "All of these are r²SCAN+rVV10's, unless a key names another method. An atom's number is its place in the cell, and a bonded neighbour is any atom within about 1.3 times the sum of the covalent radii, which at a saddle can be a mere contact. Energies count from the surface before the step, with any arriving gas far away. Atoms' moments are Hirshfeld's. The dipole is the whole cell's, and is positive where its positive end is on top. The room above a site is the mean distance to the inhibitors' nearest heavy atom from points 1.5, 3 and 4.5 Å above it, each counted up to 6 Å. Positions are those of the precursor and the atoms that hold it, with the vacuum along +z.", "rates": "Rates are by transition-state theory, from each named method's energies on r²SCAN+rVV10's structures, with a value for each temperature. The spread is the range of the methods' logarithms. rev-vdW-DF2 and optB88-vdW are close kin, so their agreement shows little. Gases are ideal, with their translation, rigid rotation, symmetry number and spin. Estimated vibrations come from a rule of ours, which turns a gas's rigid motions into soft vibrations and is fitted to calculated ones, so their prefactors are only typical ones. On 919 calculated states, most of them outside that fit, it misses the free energy's thermal part by 12% on average (about 13-fold in a rate at 280 °C), and by far more with bulky ligands, so it's shifted to match a like calculated state where there is one. For a bulky precursor that is bonded or reacting on an insulator's layer, that shift instead comes from fits of ours to how tightly its structure is held, made on about 4,000 calculated states. With each face left out in turn, they miss those states' thermal part by 5% on average (about threefold in a rate at 250 °C). They're less sure in the most crowded states, and at a top that is no saddle. On a conductor's layer the same fits are used, and are less sure, since they were made on insulators. They're corrected there by half of their mean miss on the clean face, for that precursor or else for others. Every site is taken to cover 0.2 nm², to match the calculated one, to ignore its neighbours and to trap each molecule that strikes it while it's empty. Desorption follows from that by detailed balance. “At once” marks a constant over kT/h, about 10¹³ s⁻¹, where this theory fails and no spread is given. A reaction's rate is how fast an unreacted site is converted for good, if that were its only reaction. A product can fall back until its by-product leaves, or until a further step uses it up, which is assumed to take a second. Only the time that a site spends unreacted is counted, so a rate can exceed that step's. An H atom that splits off an arriving molecule on a metal is assumed not to return. The rate includes the wait for a molecule, so it can't exceed the collisions, and methods that all reach that limit may still differ on the barrier. Tunnelling, other conformers and a weakly bound molecule's free gliding are left out, so the spread isn't the whole error. These are single steps on an ideal face, and not rates of growth."}, "known_errors": ["This method's transition states missed our check against measurements: r²SCAN+rVV10 put 18 of 19, mostly of small molecules on silicon and metals, lower against the gas than experiments do, and was off by 0.38 eV on average (76% of their mean size, or 3.7 decades in a rate at 250 °C), and rev-vdW-DF2 by 0.30 eV (59%). A second check judged r²SCAN+rVV10's mean errors by pass marks that we fixed beforehand. Its measurements are mostly of small molecules, and its desorptions mostly of weakly bound ones, near 200 K. The 55 free-energy barriers to desorption from metals were 22% off, mostly too high, which passes, but is no better than guessing one value for all (rev-vdW-DF2 was 30% off, mostly too low, and misses). Without Au and Ag r²SCAN+rVV10's error is 32%, which would miss. The 31 on bare oxides and graphite were 18% off, which passes (rev-vdW-DF2 was 29% off, and misses). The 20 prefactors of desorption were 1.5 decades off, mostly too high, which only just passes, but is no better than guessing one value for all. The 16 free-energy barriers to a first reaction on metals were 26% off, mostly too low, which misses (rev-vdW-DF2 was 26% off, mostly too low, and misses). The 14 free-energy barriers to a layer's decomposition on metals were 51% off, mostly too high, which misses, and is no better than guessing one value for all (rev-vdW-DF2 was 50% off, and misses). The worst was four times too high, in a perfect layer that left its fragments no free site, and 3 more layers gave no value. The 10 chances that a precursor reacts at a collision were 4.2 decades off, too high in 8, which misses, and is no better than guessing one value for all (rev-vdW-DF2 was 4.0 decades off, too high in 8, and misses). About half of those references are our estimates from the dose that saturates a face, whereas the calculation is for its best site. The 12 chances that H₂ or CH₄ reacts at a collision with a metal were 1.6 decades off, too high in 12, which passes (rev-vdW-DF2 was 1.0 decades off, too high in 10, and passes). The 43 full layers' densities were 27% off, which misses. On metals the outcome was right for 42 of 43 molecules that react on heating, and 18 of 27 that leave whole, which misses. Another 5 of its slowest cases hadn't ended. No rate was checked for a precursor of Mo, Ru or Hf, on a native oxide, or for any precursor on a layer.", "The layer is one packing in a small periodic cell, on an ideal slab, and a missing molecule repeats in every cell. A real layer has a range of gaps, and boundaries and dirt, and can spread aside to make room. A co-reactant can also change it, as by hydrolysing a silane's remaining ligands. So these numbers don't say whether a real film grows. No barrier in a layer has been checked against a measurement.", "Forty cases on layers were searched again, from another seed and with twice the effort. In r²SCAN+rVV10, 76 bound states moved by 0.06 eV on average (5% of the binding), and three were lower by 0.2 to 0.9 eV. 126 reactions' tops moved by 0.15 eV (13% of their mean distance from the gas's level): 12 were lower by 0.2 to 1.3 eV, and 14 higher by 0.2 to 1.0. So the fastest rate at 250 °C moved over a hundredfold on 17 of 75 faces. Both searches share their potentials and their rules for sites, and can miss the same path.", "Outside the rates, energies are electronic ones, extrapolated to no smearing, with no zero-point, thermal or entropy terms and no spin–orbit coupling. They hold for this slab and coverage, and the slab's size wasn't varied for this case.", "These are calculated steps on ideal slabs, and no forecast of whether or where a film grows, even where the methods agree. A rule that we built on such steps called 22 of 50 published cases of selective deposition rightly (44%), where always saying “no selectivity” gets 25."], "on_the_full_layer": {"the_layer_alone": {"room_above_the_roomiest_site_Å": 2.7, "work_function_eV": 3.59, "dipole_e_Å": 1.34}, "binding": {"value": {"quantity": "adsorption energy of the whole precursor, which is negative where it binds", "eV": {"r²SCAN+rVV10": -0.55, "optB88-vdW": -0.73, "rev-vdW-DF2": -0.44}, "agreement": "The slab's 3 methods with dispersion agree on the sign, and span 0.29 eV, or 53% of r²SCAN+rVV10's value."}, "held_by": "no bond or hydrogen bond, going by distances", "shortest_distances_Å": {"its H to an inhibitor's H": 2.16}, "height_of_its_Ru_above_the_undisturbed_layer's_highest_heavy_atom_Å": 1.0, "bader_charge_of_the_bound_molecule_e": -0.01}, "reactions": [{"sort": "scission of its Ru–CO bond", "equation": "Ru(tmm)(CO)₃ → Ru(tmm)(CO)₂* + CO*"}, {"sort": "scission of one of its C–H bonds", "equation": "Ru(tmm)(CO)₃ → C₇H₅O₃Ru* + H*, by C–H scission", "outcome": "DFT converged a saddle.", "doubts": ["Some of these results are doubtful; see the notes after them."], "values": [{"quantity": "energy of the saddle, from the layer and the gas apart", "eV": {"r²SCAN+rVV10": 1.59, "optB88-vdW": 1.6, "rev-vdW-DF2": 1.85}, "agreement": "The slab's 3 methods with dispersion agree on the sign, and span 0.26 eV, or 16% of r²SCAN+rVV10's value."}, {"quantity": "barrier, from the bound precursor to the saddle", "eV": {"r²SCAN+rVV10": 2.14, "optB88-vdW": 2.33, "rev-vdW-DF2": 2.28}, "agreement": "The slab's 3 methods with dispersion span 0.19 eV, or 9% of r²SCAN+rVV10's value."}, {"quantity": "that top less the same reaction's on the clean face, each from its own reactants apart, in its own cell and at its own best site, which needn't be the same one", "eV": {"r²SCAN+rVV10": 5.5, "optB88-vdW": 4.49, "rev-vdW-DF2": 5.12}, "agreement": "The slab's 3 methods with dispersion agree on the sign, and span 1.01 eV, or 18% of r²SCAN+rVV10's value."}, {"quantity": "reaction energy with all the products on the surface, from the layer and the gas apart", "eV": {"r²SCAN+rVV10": 0.93, "optB88-vdW": 0.99, "rev-vdW-DF2": 1.25}, "agreement": "The slab's 3 methods with dispersion agree on the sign, and span 0.32 eV, or 34% of r²SCAN+rVV10's value."}], "states": [{"state": "the reaction's top", "energy_eV": 1.59, "lengths_Å": {"C221–H225": 1.4, "H225–Ru87": 1.78, "C221–Ru87": 2.25}, "height_of_its_Ru_above_the_undisturbed_layer's_highest_heavy_atom_Å": -2.4, "bonded_neighbours_Å": {"Ru87": "H225 1.78, C221 2.25, 9 Ru at 2.60 to 2.74", "C221": "H226 1.17, H225 1.40, C222 1.50, Ru83 2.13, Ru87 2.25, Ru82 2.34", "H225": "C221 1.40, Ru87 1.78"}, "bader_charges_e": {"Ru87": 0.15, "C221": -0.39, "H225": -0.01}, "moments_muB": {"cell": 0.36, "Ru87": 0.01, "C221": 0.01, "H225": 0.0}, "work_function_eV": 4.22, "dipole_e_Å": 0.79}, {"state": "the products on the surface", "energy_eV": 0.93, "lengths_Å": {"C221–H225": 2.82, "H225–Ru87": 1.85, "C221–Ru87": 2.13}, "height_of_its_Ru_above_the_undisturbed_layer's_highest_heavy_atom_Å": -2.6, "bonded_neighbours_Å": {"Ru87": "H225 1.85, C221 2.13, 9 Ru at 2.63 to 2.85", "C221": "H226 1.20, C222 1.47, Ru83 2.06, Ru87 2.13, Ru82 2.27", "H225": "Ru86 1.72, Ru87 1.85, Ru91 1.87"}, "bader_charges_e": {"Ru87": 0.21, "C221": -0.4, "H225": -0.21}, "work_function_eV": 4.15, "dipole_e_Å": 0.86}], "notes_on_the_results": {"doubts": ["Its saddle wasn't followed down to the reactants and the products.", "The search moved inhibitors by up to 2.0 Å across the face, and the energies include that. No barrier to those moves was calculated, so the layer may block more than this shows."]}}], "not_searched": ["No attack on the inhibitor was searched, since none of the usual sorts suits it and this precursor."], "rates": {"celsius": [150, 250, 350], "gas_pressure_Pa": 10, "log10_collisions_with_a_site_per_second": [4.2, 4.2, 4.1], "the_whole_molecule": {"vibrations": "estimated", "entropy_of_adsorption_J_per_mol_K_at_250_C_and_1_bar": -184, "desorption": {"log10_rate_constant_per_second": {"r²SCAN+rVV10": [12.3, "at once", "at once"], "rev-vdW-DF2": ["at once", "at once", "at once"], "optB88-vdW": [10.2, 11.6, 12.6]}}, "log10_share_of_sites_taken_if_it_did_not_react": {"r²SCAN+rVV10": [-8.1, -9.2, -9.9], "rev-vdW-DF2": [-9.4, -10.3, -10.8], "optB88-vdW": [-6.0, -7.4, -8.4], "spread": [3.4, 2.9, 2.4]}}, "reactions": [{"equation": "Ru(tmm)(CO)₃ → Ru(tmm)(CO)₂* + CO*"}, {"equation": "Ru(tmm)(CO)₃ → C₇H₅O₃Ru* + H*, by C–H scission", "note": "By r²SCAN+rVV10 at 150 °C its H could return within a second, so its rate holds only if that H is carried off.", "vibrations": "estimated", "over_its_transition_state_from_the_bound_molecule": {"log10_prefactor_per_second_at_250_C": 10.9, "arrhenius_activation_energy_eV_at_250_C": {"r²SCAN+rVV10": 1.94, "rev-vdW-DF2": 2.09, "optB88-vdW": 2.13}, "log10_rate_constant_per_second": {"r²SCAN+rVV10": [-12.2, -7.8, -4.8], "rev-vdW-DF2": [-14.0, -9.2, -6.0], "optB88-vdW": [-14.5, -9.6, -6.3], "spread": [2.3, 1.8, 1.5]}}, "log10_reverse_rate_constant_per_second": {"r²SCAN+rVV10": [5.2, 6.6, 7.6], "rev-vdW-DF2": [5.8, 7.2, 8.1], "optB88-vdW": [5.8, 7.1, 8.1], "spread": [0.6, 0.6, 0.5]}, "log10_chance_that_a_colliding_molecule_reacts_before_it_leaves": {"r²SCAN+rVV10": [-24.6, -21.2, -18.8], "rev-vdW-DF2": [-27.6, -23.7, -20.9], "optB88-vdW": [-24.7, -21.3, -18.9], "spread": [3.0, 2.5, 2.1]}, "log10_rate_per_site_per_second_if_it_were_the_only_reaction": {"r²SCAN+rVV10": [-20.3, -17.0, -14.7], "rev-vdW-DF2": [-23.4, -19.5, -16.8], "optB88-vdW": [-20.4, -17.1, -14.8], "spread": [3.1, 2.5, 2.1]}}]}}, "on_the_layer_with_one_molecule_missing": {"the_layer_alone": {"room_above_the_roomiest_site_Å": 3.2, "work_function_eV": 3.69, "dipole_e_Å": 1.26}, "binding": {"doubts": ["Some of these results are doubtful; see the notes after them."], "value": {"quantity": "adsorption energy of the whole precursor, which is negative where it binds", "eV": {"r²SCAN+rVV10": -0.88, "optB88-vdW": -1.01, "rev-vdW-DF2": -0.63}, "agreement": "The slab's 3 methods with dispersion agree on the sign, and span 0.38 eV, or 43% of r²SCAN+rVV10's value."}, "held_by": "no bond or hydrogen bond, going by distances", "shortest_distances_Å": {"its H to the face's Ru": 2.64}, "height_of_its_Ru_above_the_undisturbed_layer's_highest_heavy_atom_Å": -1.8, "bader_charge_of_the_bound_molecule_e": -0.07, "notes_on_the_results": {"doubts": ["The whole precursor also has a lower state between the inhibitors. In r²SCAN+rVV10 it lies at -1.76 eV from the gas, and a held structure on that way in at +0.57. The rates don't wait in it, and so may be too high where it's cool."]}}, "reactions": [{"sort": "scission of its Ru–CO bond", "equation": "Ru(tmm)(CO)₃ → Ru(tmm)(CO)₂* + CO*"}, {"sort": "scission of one of its C–H bonds", "equation": "Ru(tmm)(CO)₃ → C₇H₅O₃Ru* + H*, by C–H scission", "outcome": "DFT converged a saddle, which in the learned potential leads from the whole precursor to the products. On the way in between the inhibitors, the potential found no hump that lay above both its own top of the reaction and a level 1.1 eV under the gas.", "values": [{"quantity": "energy of the saddle, from the layer and the gas apart", "eV": {"r²SCAN+rVV10": -0.23, "optB88-vdW": -0.1, "rev-vdW-DF2": 0.07}, "agreement": "The slab's 3 methods with dispersion disagree on the sign, and span 0.30 eV, or 130% of r²SCAN+rVV10's value."}, {"quantity": "barrier, from the bound precursor to the saddle", "eV": {"r²SCAN+rVV10": 0.64, "optB88-vdW": 0.91, "rev-vdW-DF2": 0.71}, "agreement": "The slab's 3 methods with dispersion span 0.27 eV, or 42% of r²SCAN+rVV10's value."}, {"quantity": "that top less the same reaction's on the clean face, each from its own reactants apart, in its own cell and at its own best site, which needn't be the same one", "eV": {"r²SCAN+rVV10": 3.68, "optB88-vdW": 2.79, "rev-vdW-DF2": 3.35}, "agreement": "The slab's 3 methods with dispersion agree on the sign, and span 0.89 eV, or 24% of r²SCAN+rVV10's value."}, {"quantity": "reaction energy with all the products on the surface, from the layer and the gas apart", "eV": {"r²SCAN+rVV10": -0.87, "optB88-vdW": -0.67, "rev-vdW-DF2": -0.49}, "agreement": "The slab's 3 methods with dispersion agree on the sign, and span 0.38 eV, or 44% of r²SCAN+rVV10's value."}], "states": [{"state": "the reaction's top", "energy_eV": -0.23, "lengths_Å": {"C204–H208": 1.58, "H208–Ru92": 1.64, "C204–Ru91": 2.3}, "height_of_its_Ru_above_the_undisturbed_layer's_highest_heavy_atom_Å": -2.5, "bonded_neighbours_Å": {"Ru91": "C204 2.30, 9 Ru at 2.57 to 2.81", "Ru92": "H208 1.64, C204 2.08, 9 Ru at 2.57 to 2.76", "C204": "H209 1.15, C205 1.46, Ru92 2.08, Ru91 2.30, Ru87 2.38", "H208": "Ru92 1.64"}, "bader_charges_e": {"Ru91": 0.11, "Ru92": 0.13, "C204": -0.34, "H208": -0.02}, "work_function_eV": 4.23, "dipole_e_Å": 0.78}, {"state": "the products on the surface", "energy_eV": -0.87, "lengths_Å": {"C204–H208": 2.69, "H208–Ru92": 1.8, "C204–Ru91": 2.33}, "height_of_its_Ru_above_the_undisturbed_layer's_highest_heavy_atom_Å": -2.7, "bonded_neighbours_Å": {"Ru91": "C204 2.33, 9 Ru at 2.57 to 2.77", "Ru92": "H208 1.80, C204 2.06, 9 Ru at 2.58 to 2.83", "C204": "H209 1.17, C205 1.44, Ru92 2.06, Ru87 2.28, Ru91 2.33", "H208": "Ru92 1.80, Ru97 1.85, Ru96 1.85"}, "bader_charges_e": {"Ru91": 0.12, "Ru92": 0.24, "C204": -0.41, "H208": -0.26}, "work_function_eV": 4.13, "dipole_e_Å": 0.87}], "positions_Å": {"the reaction's top": "Ru87 6.74 5.45 12.32; Ru91 8.01 7.78 12.36; Ru92 5.44 7.75 12.38; Ru203 5.46 7.35 16.95; C204 6.55 7.10 14.02; C205 6.88 7.72 15.30; C206 7.54 7.06 16.40; C207 6.30 8.97 15.71; H208 5.05 7.58 13.96; H209 6.54 5.97 14.20; H210 8.22 7.66 17.00; H211 7.84 6.02 16.28; H212 6.89 9.64 16.32; H213 5.62 9.46 15.01; C214 5.35 5.70 17.89; O215 5.38 4.80 18.60; C216 3.55 7.52 16.77; O217 2.40 7.53 16.78; C218 5.72 8.34 18.52; O219 5.87 8.92 19.50"}}], "not_searched": ["No attack on the inhibitor was searched, since none of the usual sorts suits it and this precursor."], "rates": {"celsius": [150, 250, 350], "gas_pressure_Pa": 10, "log10_collisions_with_a_site_per_second": [4.2, 4.2, 4.1], "the_whole_molecule": {"vibrations": "estimated", "entropy_of_adsorption_J_per_mol_K_at_250_C_and_1_bar": -184, "desorption": {"log10_prefactor_per_second_at_250_C": 17.6, "arrhenius_activation_energy_eV_at_250_C": {"r²SCAN+rVV10": 0.87, "rev-vdW-DF2": 0.63, "optB88-vdW": 1.01}, "log10_rate_constant_per_second": {"r²SCAN+rVV10": [7.1, 9.2, 10.5], "rev-vdW-DF2": [10.0, 11.5, 12.4], "optB88-vdW": [5.5, 7.9, 9.4], "spread": [4.5, 3.6, 3.0]}}, "log10_share_of_sites_taken_if_it_did_not_react": {"r²SCAN+rVV10": [-2.9, -5.0, -6.4], "rev-vdW-DF2": [-5.8, -7.3, -8.3], "optB88-vdW": [-1.3, -3.7, -5.3], "spread": [4.5, 3.6, 3.0]}}, "reactions": [{"equation": "Ru(tmm)(CO)₃ → Ru(tmm)(CO)₂* + CO*"}, {"equation": "Ru(tmm)(CO)₃ → C₇H₅O₃Ru* + H*, by C–H scission", "note": "By r²SCAN+rVV10 at 150 °C its H could return within a second, so its rate holds only if that H is carried off.", "vibrations": "estimated", "over_its_transition_state_from_the_bound_molecule": {"log10_prefactor_per_second_at_250_C": 11.5, "arrhenius_activation_energy_eV_at_250_C": {"r²SCAN+rVV10": 0.51, "rev-vdW-DF2": 0.57, "optB88-vdW": 0.77}, "log10_rate_constant_per_second": {"r²SCAN+rVV10": [5.5, 6.6, 7.4], "rev-vdW-DF2": [4.7, 6.0, 6.9], "optB88-vdW": [2.3, 4.1, 5.3], "spread": [3.2, 2.5, 2.1]}}, "log10_reverse_rate_constant_per_second": {"r²SCAN+rVV10": [5.7, 7.0, 8.0], "rev-vdW-DF2": [6.5, 7.7, 8.5], "optB88-vdW": [6.5, 7.7, 8.5], "spread": [0.8, 0.7, 0.5]}, "log10_chance_that_a_colliding_molecule_reacts_before_it_leaves": {"r²SCAN+rVV10": [-1.7, -2.5, -3.1], "rev-vdW-DF2": [-5.3, -5.5, -5.5], "optB88-vdW": [-3.2, -3.8, -4.1], "spread": [3.6, 3.0, 2.4]}, "log10_rate_per_site_per_second_if_it_were_the_only_reaction": {"r²SCAN+rVV10": [2.6, 1.7, 1.1], "rev-vdW-DF2": [-1.1, -1.3, -1.4], "optB88-vdW": [1.0, 0.4, 0.0], "spread": [3.7, 3.0, 2.5]}}]}}, "run_times": ["annealing of the layer with the learned potential PET-MAD and D3(BJ), 2 runs (202 to 219 atoms): 608 to 1,012 s each on 16 vCPUs (AMD EPYC, Intel Xeon).", "search for the precursor's poses on the layer with the learned potential PET-MAD and D3(BJ), 2 runs (219 to 236 atoms): 1,169 to 1,375 s each on 16 vCPUs (AMD EPYC).", "search for the precursor's reaction in the layer with the learned potential PET-MAD and D3(BJ), 4 runs (219 to 236 atoms): 4,576 to 5,333 s each on 16 vCPUs (AMD EPYC).", "r²SCAN+rVV10 relaxation of a molecule in the DFT code, with the learned potential PET-MAD choosing the steps (17 atoms): 42 s on 8 vCPUs (AMD EPYC).", "r²SCAN+rVV10 single point of a molecule in the DFT code, with a search for lower electronic states (17 atoms): 45 s on 8 vCPUs (AMD EPYC).", "r²SCAN+rVV10 relaxation, with the learned potential PET-MAD choosing the steps, 23 runs (202 to 236 atoms): 275 to 2,916 s each on 16 vCPUs (AMD EPYC, Intel Xeon).", "anneals by molecular dynamics, and relaxations with a learned potential, and not DFT, 10 runs (219 to 236 atoms): 58 to 232 s each on one shared H100.", "a run of the DFT code that needed more memory, 4 runs (236 atoms): 806 to 2,582 s each on 16 vCPUs (AMD EPYC, Intel Xeon).", "r²SCAN+rVV10 single point, with a search for lower electronic states, 4 runs (236 atoms): 1,046 to 2,174 s each on 32 vCPUs (AMD EPYC).", "r²SCAN+rVV10 single point, with a search for lower electronic states, 11 runs (202 to 236 atoms): 1,645 to 6,368 s each on 16 vCPUs (AMD EPYC, Intel Xeon).", "r²SCAN+rVV10 search for a saddle in the DFT code, with the learned potential PET-MAD choosing the steps, 8 runs (219 to 236 atoms): 490 to 6,367 s each on 16 vCPUs (AMD EPYC, Intel Xeon).", "r²SCAN+rVV10 held relaxation, with the learned potential PET-MAD choosing the steps, 2 runs (219 to 236 atoms): 444 to 1,146 s each on 16 vCPUs (AMD EPYC, Intel Xeon).", "rev-vdW-DF2 single point, with a search for lower electronic states, 14 runs (202 to 236 atoms): 919 to 4,073 s each on 16 vCPUs (AMD EPYC, Intel Xeon).", "optB88-vdW single point, with a search for lower electronic states, 14 runs (202 to 236 atoms): 923 to 4,195 s each on 16 vCPUs (AMD EPYC, Intel Xeon).", "rev-vdW-DF2 single point of a molecule in the DFT code, with a search for lower electronic states (17 atoms): 36 s on 8 vCPUs (AMD EPYC).", "optB88-vdW single point of a molecule in the DFT code, with a search for lower electronic states (17 atoms): 38 s on 8 vCPUs (AMD EPYC).", "rev-vdW-DF2 single point, with a search for lower electronic states (236 atoms): 1,271 s on 32 vCPUs (Intel Xeon).", "optB88-vdW single point, with a search for lower electronic states (236 atoms): 506 s on 32 vCPUs (Intel Xeon)."]}